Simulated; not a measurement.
{"material": "amorphous SiO₂/largely crystalline HfO₂ with an oxide layer of 75% Gd and 25% Ra", "family": "dipole layers between amorphous silica and largely crystalline hafnia", "design": {"dopant": "Gd", "codopant": "Ra", "share": 25}, "added_cations_1e14_per_cm2": {"Gd": 5.44, "Ra": 1.81}, "method": "Learned potentials made this structure. NEP89 quenched the two films, and PET-MAD relaxed them, and then, with every mass set to 25 u, melted the middle of the stack at 5000 K, held it at 3200 K for 4.5 ps, cooled it to 1400 K in 9 ps and then to 100 K, and relaxed it. r²SCAN in VASP at 420 eV (PAW, Γ point, dipole correction) then relaxed it for up to 12 steps, towards 0.12 eV/Å. Atoms tagged 0 stayed where the potentials put them, and those tagged 2 moved as one body. A threshold shift is the vacuum step of a blank, which is the same stack with a layer of HfO₂, less this stack's. The learned potential is poor for open 4f shells, so it melted Y in place of Gd, and only the DFT relaxation tells the two apart. There Gd is trivalent, with its 4f electrons held in the core, so their levels are left out of the gap. Our DFT code has no PAW file of Eu, Gd or Yb with 4f in the core, so VASP calculated these cells. The undoped ones are our DFT code's.", "check_against_measurements": "This method missed its check: for six elements, differences between mean shifts were 0.32 V off, where 0.25 was allowed and predicting no change gives 0.44. That supports a large change's direction, and not its size. The other quantities are unchecked. Measured with Gd alone, in other stacks: about −0.35 V from a cap of unknown dose, though +0.11 V without the gate's silicon overlayer (Caraveo-Frescas et al., Applied Physics Letters, 2012). No measured shift was compared for Ra.", "limits": "There is no silicon channel, gate metal or fixed charge, and the layer was put at the interface by hand. The potentials have no explicit long-range electrostatics. PET-MAD's energies favour large dipoles more than r²SCAN's do, so it probably exaggerates differences between layers. The slab's free faces can set its gap. The melt's height is fixed by an assumed volume for each oxide, which the added thickness mostly repeats.", "note": "This is one small glass. Its step scatters from glass to glass by 0.6 to 1.2 V, depending on the layer, so only the mean of many is a prediction. A state's shares are of its weight inside VASP's PAW spheres, and another division would give other shares.", "zero_of_the_shifts": "The blank only adds HfO₂ to HfO₂, which should shift nothing, yet its vacuum step lies 0.26 ± 0.05 V from that of the stack with no layer, for an unknown cause. So the zero of these shifts is unsure by about that much, and those from the blank were mostly more negative than the measured ones.", "threshold_shift_of_all_cells_V": {"mean": -0.665, "standard_error": 0.073, "cells": 128, "mean_from_the_stack_with_no_layer": -0.4}, "r2SCAN": {"vacuum_step_hafnia_less_silica_eV": -2.174, "slab_gap_eV": 3.598, "highest_filled_state_shares": {"O": 0.96, "Si": 0.02, "Hf": 0.0, "Gd": 0.02, "Ra": 0.0}, "lowest_empty_state_shares": {"O": 0.13, "Si": 0.0, "Hf": 0.68, "Gd": 0.19, "Ra": 0.01}, "threshold_shift_V": 0.548, "largest_force_left_eV_per_angstrom": 0.075, "dopants": {"Gd": {"effective_coordination_number": 4.84, "oxygen_bond_angstrom": 2.265, "share_of_its_oxygens_on_Si": 0.5, "share_of_its_oxygens_on_Hf": 0.58}, "Ra": {"effective_coordination_number": 6.96, "oxygen_bond_angstrom": 2.813, "share_of_its_oxygens_on_Si": 0.12, "share_of_its_oxygens_on_Hf": 0.94}}, "Si_O_Si_bridges": 41, "oxygens_on_one_Si": 14, "O_O_bonds": 0}, "structure_from_the_learned_potentials": {"cell_angstrom": [10.5, 10.5, 30.0], "elements": "O Si O O O O O O O O O O O Si Si Si O O Si Si O O O O Si Si O Si Si O Si O Si O O O O Si O Si Si O O O Si O O O O O Si O O O O O O O Si O Si O Si O O Si Si Si Si O O O O Hf O O O Hf O O O Hf O O Hf O O Hf Hf O O Hf O O O O Hf O O O O Hf Hf O Hf O Hf Hf O Hf O O O Hf O O Hf O O Hf O O O Hf Hf O Hf O O O O Hf Hf O O Hf O O O O O Hf O O O Gd Gd O O Gd Ra O Gd O Gd O O O O O Ra Gd O", "tags": "1001100011101111001100100000111001101100011111010110100111100001110011001211212221112211222111111221212222212112122211212211211122122112211122211111111111111111111", "positions_angstrom": [[0.165, 3.679, 10.445], [8.002, 7.991, 6.299], [7.133, 3.147, 7.67], [7.856, 6.553, 9.755], [4.083, 0.956, 13.206], [8.863, 3.274, 5.762], [6.727, 7.056, 5.912], [1.797, 2.548, 8.749], [8.275, 0.034, 11.662], [0.042, 6.114, 17.02], [8.597, 7.938, 12.577], [3.029, 1.208, 6.835], [8.886, 2.676, 12.009], [0.668, 0.465, 14.464], [10.004, 3.928, 11.899], [10.266, 6.931, 15.576], [7.755, 9.486, 5.638], [6.931, 1.698, 5.413], [6.0, 5.208, 14.282], [3.909, 10.175, 12.224], [6.109, 5.636, 8.045], [7.339, 0.576, 7.774], [0.368, 3.76, 13.251], [2.779, 5.827, 8.651], [5.842, 5.8, 6.458], [6.678, 1.872, 8.54], [9.803, 2.257, 8.218], [6.895, 0.259, 6.215], [4.598, 8.976, 9.73], [9.31, 6.183, 14.473], [8.542, 6.372, 13.043], [10.271, 7.116, 8.43], [10.006, 3.238, 6.9], [0.156, 9.531, 12.146], [6.563, 3.706, 14.634], [5.298, 10.439, 6.217], [5.024, 5.875, 10.298], [7.707, 1.549, 11.581], [10.113, 4.796, 7.345], [2.876, 5.554, 7.051], [8.895, 7.682, 9.089], [7.127, 1.927, 10.112], [9.256, 5.368, 11.975], [4.966, 9.987, 10.962], [9.141, 9.179, 11.684], [1.055, 1.211, 13.026], [8.03, 8.326, 7.884], [2.658, 5.955, 11.516], [1.516, 6.285, 6.466], [1.521, 9.688, 14.855], [1.04, 0.302, 11.653], [4.183, 9.732, 8.383], [6.848, 1.69, 12.916], [0.881, 2.665, 6.25], [4.234, 6.1, 6.328], [9.304, 8.763, 10.157], [3.903, 8.804, 13.056], [2.533, 10.401, 11.336], [3.401, 6.312, 10.138], [3.01, 3.944, 6.858], [10.464, 6.344, 7.006], [6.355, 4.455, 5.643], [4.367, 0.51, 7.421], [3.403, 7.95, 10.076], [0.335, 1.064, 10.412], [6.242, 6.513, 9.402], [2.219, 2.569, 7.169], [7.271, 3.165, 6.057], [0.37, 2.388, 9.47], [5.898, 8.097, 9.356], [9.401, 7.14, 6.0], [5.075, 1.674, 8.323], [3.867, 7.471, 20.925], [9.16, 10.081, 24.159], [3.751, 7.58, 15.937], [3.409, 9.959, 20.236], [5.659, 8.618, 22.765], [9.815, 0.45, 19.035], [2.159, 0.841, 22.579], [2.16, 3.366, 22.767], [7.41, 0.875, 24.534], [5.569, 7.568, 16.636], [0.931, 10.069, 19.788], [5.706, 7.418, 18.61], [7.408, 7.499, 23.055], [3.908, 6.125, 24.526], [4.215, 4.81, 20.578], [3.423, 3.302, 17.585], [2.16, 10.083, 24.16], [3.911, 8.933, 24.586], [9.158, 0.835, 22.576], [5.575, 6.446, 20.364], [6.816, 4.884, 20.052], [0.355, 1.982, 20.866], [1.846, 3.66, 19.037], [9.411, 3.588, 16.105], [2.39, 6.48, 17.016], [3.91, 0.875, 24.53], [2.16, 8.616, 22.768], [3.93, 2.17, 20.967], [5.66, 6.092, 22.574], [2.135, 4.967, 20.568], [3.909, 2.25, 23.06], [9.159, 3.361, 22.77], [5.66, 4.834, 24.156], [7.406, 3.685, 24.585], [3.908, 7.502, 23.057], [8.458, 10.021, 16.307], [7.408, 8.933, 24.582], [2.159, 8.33, 19.98], [2.213, 8.378, 17.943], [0.411, 3.682, 24.585], [8.165, 10.077, 18.454], [5.66, 10.084, 24.159], [9.161, 8.612, 22.767], [0.407, 6.123, 24.535], [9.379, 3.311, 20.439], [1.848, 4.253, 16.391], [9.163, 6.085, 22.574], [2.331, 1.105, 20.248], [2.154, 6.09, 22.576], [3.91, 3.684, 24.585], [0.181, 4.733, 21.038], [0.109, 4.077, 17.501], [0.409, 7.496, 23.06], [1.22, 1.642, 15.487], [5.591, 3.304, 20.436], [10.372, 0.075, 17.243], [0.41, 8.932, 24.587], [7.409, 6.126, 24.526], [7.298, 7.477, 20.914], [2.159, 4.834, 24.158], [7.408, 2.248, 23.06], [9.277, 4.807, 18.962], [2.729, 1.358, 18.268], [0.41, 2.247, 23.059], [5.659, 3.367, 22.765], [9.609, 2.391, 18.631], [5.201, 2.826, 18.58], [0.471, 7.63, 20.927], [5.662, 0.841, 22.578], [9.16, 4.833, 24.159], [0.407, 0.873, 24.531], [7.475, 2.41, 20.857], [7.444, 1.28, 15.832], [8.683, 2.494, 14.383], [9.256, 6.515, 20.356], [9.51, 8.307, 15.93], [3.963, 5.281, 17.486], [1.99, 10.267, 16.875], [7.124, 4.12, 17.312], [3.943, 2.584, 15.789], [3.021, 6.978, 13.453], [1.351, 6.851, 15.094], [5.564, 1.596, 14.632], [4.424, 5.295, 13.962], [6.991, 5.906, 13.176], [6.627, 9.13, 16.17], [2.005, 6.32, 19.194], [6.363, 6.059, 15.672], [6.043, 10.005, 20.151], [2.195, 3.142, 14.372], [9.54, 0.4, 14.596]]}, "structure_after_r2SCAN": {"cell_angstrom": [10.5, 10.5, 30.0], "elements": "O Si O O O O O O O O O O O Si Si Si O O Si Si O O O O Si Si O Si Si O Si O Si O O O O Si O Si Si O O O Si O O O O O Si O O O O O O O Si O Si O Si O O Si Si Si Si O O O O Hf O O O Hf O O O Hf O O Hf O O Hf Hf O O Hf O O O O Hf O O O O Hf Hf O Hf O Hf Hf O Hf O O O Hf O O Hf O O Hf O O O Hf Hf O Hf O O O O Hf Hf O O Hf O O O O O Hf O O O Gd Gd O O Gd Ra O Gd O Gd O O O O O Ra Gd O", "tags": "1001100011101111001100100000111001101100011111010110100111100001110011001211212221112211222111111221212222212112122211212211211122122112211122211111111111111111111", "positions_angstrom": [[0.128, 3.682, 10.423], [8.002, 7.991, 6.299], [7.133, 3.147, 7.67], [7.849, 6.56, 9.754], [3.919, 1.087, 13.087], [8.863, 3.274, 5.762], [6.727, 7.056, 5.912], [1.797, 2.548, 8.749], [8.249, 0.056, 11.604], [-0.112, 6.185, 16.964], [8.484, 7.972, 12.524], [3.029, 1.208, 6.835], [8.776, 2.722, 11.936], [0.492, 0.498, 14.346], [9.894, 3.965, 11.835], [10.084, 6.978, 15.515], [7.755, 9.486, 5.638], [6.931, 1.698, 5.413], [5.856, 5.245, 14.176], [3.83, 10.245, 12.171], [6.109, 5.636, 8.045], [7.339, 0.576, 7.774], [0.213, 3.799, 13.21], [2.779, 5.827, 8.651], [5.842, 5.8, 6.458], [6.678, 1.872, 8.54], [9.803, 2.257, 8.218], [6.895, 0.259, 6.215], [4.59, 8.987, 9.735], [9.162, 6.225, 14.396], [8.409, 6.401, 12.96], [10.271, 7.116, 8.43], [10.006, 3.238, 6.9], [0.107, 9.518, 12.129], [6.4, 3.732, 14.489], [5.298, 10.439, 6.217], [5.005, 5.875, 10.292], [7.642, 1.551, 11.554], [10.113, 4.796, 7.345], [2.876, 5.554, 7.051], [8.895, 7.682, 9.089], [7.067, 1.939, 10.102], [9.148, 5.406, 11.899], [4.92, 10.038, 10.946], [9.087, 9.193, 11.654], [0.942, 1.237, 12.922], [8.03, 8.326, 7.884], [2.59, 5.957, 11.48], [1.516, 6.285, 6.466], [1.372, 9.743, 14.755], [0.972, 0.285, 11.584], [4.183, 9.732, 8.383], [6.776, 1.643, 12.883], [0.881, 2.665, 6.25], [4.234, 6.1, 6.328], [9.303, 8.776, 10.136], [3.866, 8.907, 13.058], [2.46, 10.377, 11.26], [3.384, 6.31, 10.132], [3.01, 3.944, 6.858], [10.464, 6.344, 7.006], [6.355, 4.455, 5.643], [4.367, 0.51, 7.421], [3.403, 7.954, 10.09], [0.277, 1.046, 10.35], [6.233, 6.515, 9.407], [2.219, 2.569, 7.169], [7.271, 3.165, 6.057], [0.36, 2.392, 9.455], [5.898, 8.105, 9.391], [9.401, 7.14, 6.0], [5.075, 1.674, 8.323], [3.6, 7.589, 20.761], [8.852, 10.19, 23.973], [3.575, 7.567, 15.821], [3.093, 10.065, 20.13], [5.352, 8.727, 22.58], [9.532, 0.536, 18.886], [1.852, 0.95, 22.393], [1.852, 3.475, 22.581], [7.102, 0.984, 24.349], [5.398, 7.643, 16.461], [0.668, 10.144, 19.562], [5.442, 7.553, 18.426], [7.101, 7.608, 22.87], [3.6, 6.234, 24.341], [3.916, 4.916, 20.465], [3.181, 3.339, 17.475], [1.852, 10.192, 23.974], [3.603, 9.042, 24.401], [8.85, 0.944, 22.39], [5.274, 6.546, 20.156], [6.468, 4.98, 19.827], [0.051, 2.056, 20.708], [1.571, 3.714, 18.926], [9.222, 3.737, 16.005], [2.209, 6.511, 16.948], [3.602, 0.984, 24.344], [1.852, 8.725, 22.582], [3.592, 2.294, 20.812], [5.352, 6.201, 22.388], [1.846, 5.006, 20.438], [3.602, 2.359, 22.874], [8.852, 3.47, 22.585], [5.352, 4.944, 23.97], [7.099, 3.794, 24.4], [3.6, 7.611, 22.871], [8.245, 10.068, 16.186], [7.101, 9.042, 24.396], [1.894, 8.415, 19.857], [2.089, 8.415, 17.847], [0.103, 3.791, 24.4], [7.923, 10.109, 18.319], [5.353, 10.193, 23.973], [8.853, 8.721, 22.582], [0.099, 6.232, 24.35], [9.078, 3.407, 20.267], [1.661, 4.292, 16.294], [8.855, 6.194, 22.389], [2.025, 1.196, 20.116], [1.846, 6.199, 22.391], [3.602, 3.794, 24.399], [-0.113, 4.805, 20.892], [-0.098, 4.156, 17.401], [0.101, 7.605, 22.875], [0.978, 1.714, 15.354], [5.279, 3.416, 20.298], [10.099, 0.187, 17.104], [0.102, 9.041, 24.401], [7.101, 6.235, 24.341], [6.976, 7.568, 20.756], [1.851, 4.943, 23.973], [7.101, 2.357, 22.875], [8.99, 4.864, 18.803], [2.459, 1.459, 18.152], [0.102, 2.356, 22.874], [5.352, 3.476, 22.579], [9.342, 2.47, 18.485], [4.915, 2.817, 18.492], [0.178, 7.755, 20.772], [5.354, 0.95, 22.392], [8.852, 4.942, 23.973], [0.1, 0.982, 24.345], [7.175, 2.542, 20.706], [7.347, 1.366, 15.808], [8.602, 2.555, 14.316], [8.958, 6.63, 20.133], [9.297, 8.334, 15.897], [3.738, 5.313, 17.469], [1.747, 10.318, 16.814], [6.866, 4.034, 17.183], [3.777, 2.598, 15.727], [2.867, 7.078, 13.411], [1.164, 6.928, 15.04], [5.438, 1.594, 14.582], [4.277, 5.34, 13.862], [6.854, 5.95, 13.075], [6.386, 9.248, 15.96], [1.718, 6.385, 19.099], [6.194, 6.099, 15.574], [5.707, 10.112, 19.958], [2.113, 3.149, 14.202], [9.366, 0.381, 14.46]]}, "run_times": ["melt and quench of 2 cells with the learned potential PET-MAD, 64 runs (163 atoms): 2,218 to 5,334 s each on 4 vCPUs (AMD EPYC, Intel Xeon).", "r²SCAN relaxation in VASP, 128 runs (163 atoms): 1,166 to 4,806 s each on 16 vCPUs (AMD EPYC, Intel Xeon).", "HSE06 single point in VASP, 4 runs (163 atoms): 1,309 to 2,585 s each on 16 vCPUs (AMD EPYC, Intel Xeon)."]}